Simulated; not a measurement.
{"material": "anatase TiO₂ with 2 Sr for Ti and 2 O vacancies in 8 formula units, in the lowest arrangement found, stress-free", "wanted": "its permittivity, soft modes and gap, as a capacitor's dielectric", "series": ["anatase TiO₂ with 2 M for Ti and 2 O vacancies in 8 formula units, in the lowest arrangement found, stress-free: M changes", "anatase TiO₂ with n times 1 Sr for Ti and 1 O vacancy, in the lowest arrangement found, stress-free: the share changes"], "method": "Plane-wave PAW DFT in VASP 6.6.1 (a patched build, r10), at 0 K and without spin, in a neutral periodic cell, Ti₆Sr₂O₁₄. It has a cutoff of 600 eV, mostly the GW potentials, a correction for Pulay stress, and 8 k-points, moved a quarter of a step off Γ. The learned potential PET-MAD relaxed all 90 distinct arrangements of the added and missing atoms. It then searched for distortions from 222 shaken starts, and PBEsol relaxed its lowest 2 minima and went on from the lowest. The arrangements had two searches, of which the second and longer favoured symmetric ones, and replaced the first only if PBEsol put it 3 meV per formula unit lower. Each functional relaxed the atoms and the lattice itself, and went on downhill wherever a vibration at Γ was unstable, alone or with a strain, whose stiffness was taken from the learned potential. So only distortions with this cell's period were tried. Force constants are by central differences: along all 63 directions in PBEsol, and along the soft and polar ones (16 in r²SCAN+rVV10 and 16 in the LDA) in the others, with PBEsol's between the rest. Optical permittivities and Born charges are by perturbation theory, which VASP doesn't have for meta-GGAs. So each permittivity that is labelled r²SCAN+rVV10 has that functional's structure and forces, but PBEsol's optical part and Born charges on that structure. For fields of 1 MV/cm, the atoms are relaxed at fixed strain under the field's forces on their zero-field Born charges, with the symmetry that the field leaves. Gaps are on a finer mesh through Γ. A hybrid's is for the r²SCAN+rVV10 structure, as PBEsol's gap there plus the hybrid's change from it on a coarse mesh. The dielectric-dependent hybrid is PBE0 with its share of exact exchange set to 1 over PBEsol's mean optical permittivity there.", "definitions": "Permittivities are relative and at fixed strain, for one domain with classical ions at 0 K, and have no part from moving walls, hopping defects or carriers. a, b and c are the conventional axes of the ideal anatase structure, as this cell deforms them. Where it shears them, values along a, b and c are along the three perpendicular directions that lie nearest to them. A mean is a third of the trace. A numerical range is for every force constant being 0.1 eV/Å² stiffer or softer, and a permittivity is given as over a value where a direction that carries a dipole is too flat to resolve. The permittivity between two fields is the change in electric displacement over the change in field, each applied to the relaxed cell. An axis's soft mode is the lowest transverse vibration that gives at least a tenth of the ions' permittivity along it, or else the one that gives most. Where several give about a tenth, a slight change in the forces can change which that is. A negative frequency is an imaginary one. A polar distortion is one that allows a polarisation which the ions on their ideal sites wouldn't, and may be only a dopant's off-centring. Shifts are from the nearest ideal sites, less the anions' mean shift. Their polarisation has no part from the electrons, and includes that of the atoms that move around a dopant or vacancy, which isn't ferroelectricity. Space groups hold within 0.012 Å, and coordinations are Hoppe's effective ones. A cell's framework is the bonds of the cations on Ti's sites, up to 1.3 times each one's mean length. The cell counts as its phase while it keeps most of the ideal framework's bonds, gains few others, and keeps roughly its shape, so it may be tilted, distorted, or rebuilt around a dopant.", "known_errors": ["Against measurements, where the first method is judged by marks that were set beforehand. In these checks alone, a cell with any polar distortion counts as having a 1/ε of 0, since none of the measured crystals is ferroelectric.", "1/ε of rutile, anatase, SnO₂ and GeO₂ at room temperature, in r²SCAN+rVV10, PBEsol and the LDA: 7 values are off by a mean 27%, 31% and 21%, or with signs −23%, −31% and −19% (mark 20%). That misses.", "1/ε of rutile, titanates and BaZrO₃ under 50 K, in r²SCAN+rVV10, PBEsol and the LDA: 6 values are off by a mean 32%, 49% and 31%, or with signs −27%, −49% and −2.7% (mark 20%). That misses.", "1/ε between undoped oxides or their axes, in r²SCAN+rVV10, PBEsol and the LDA: 20 changes are off by 23%, 24% and 26% of their mean size (mark 50%); the sign is right in 20, 20 and 20 of 20 (mark 80%). That passes. Scored again afterwards, with each polar cell's own permittivity: 20 changes are off by 24%, 26% and 26% of their mean size; the sign is right in 20, 19 and 20 of 20.", "1/ε with doping or alloying, in rutile, perovskites and MgO, where Al in rutile has only a sign, in r²SCAN+rVV10, PBEsol and the LDA: 7 changes are off by 132%, 122% and 136% of their mean size (mark 50%); the sign is right in 8, 5 and 7 of 10 (mark 80%). That misses. Scored again afterwards, with each polar cell's own permittivity: 7 changes are off by 62%, 72% and 63% of their mean size; the sign is right in 8, 6 and 7 of 10.", "SrTiO₃'s permittivity between ±1 MV/cm at room temperature, from a fit that is probably extrapolated, and which of two directions in rutile a field lowers more, in r²SCAN+rVV10, PBEsol and the LDA: 1 value is off by 39%, 54% and 17%, or with signs 39%, 54% and 17% (mark 30%); the sign is right in 1, 1 and 1 of 1 (mark 100%). That misses.", "Undoped oxides' soft modes at room temperature, in r²SCAN+rVV10, PBEsol and the LDA: 11 values are off by a mean 17%, 27% and 15%, or with signs −14%, −27% and −9% (mark 15%). That misses.", "Undoped oxides' lattice constants at room temperature, in r²SCAN+rVV10, PBEsol and the LDA: 12 values are off by a mean 0.2%, 0.3% and 1.2%, or with signs −0.2%, −0.3% and −1.2% (mark 0.5%). That passes.", "Undoped oxides' optical permittivity, which for the first method is PBEsol's on its structure, in r²SCAN+rVV10, PBEsol and the LDA: 7 values are off by a mean 15%, 16% and 15%, or with signs 15%, 16% and 15% (mark 10%). That misses.", "Undoped oxides' gaps, mostly optical ones, in HSE06, the dielectric-dependent hybrid, r²SCAN+rVV10, PBEsol and the LDA: 18 values are off by a mean 8%, 6%, 29%, 42% and 40%, or with signs −2.6%, 3.0%, −29%, −42% and −40% (mark 10%); 11 changes are off by 38%, 20%, 38%, 48% and 43% of their mean size (mark 50%); the sign is right in 10, 11, 10, 9 and 10 of 11 (mark 80%). That passes.", "A ferroelectric cell's permittivity is that of one frozen domain. So a dopant or strain that makes it more polar can lower it here, and yet raise it at room temperature, by bringing the Curie point nearer. No such permittivity has a check against measurements.", "A finer k-mesh moved a soft mode's force constant by up to 0.1 eV/Å² in rutile, anatase and SrTiO₃, which is about 3% of a permittivity of 100, and 30% of one of 1,000. Equivalent axes can differ by as much. Four cases were repeated whole on finer meshes, which moved their gaps by under 1%.", "In the first 63 repeats in Quantum ESPRESSO, with other potentials, PBEsol's 1/ε differed by a median 3%. Soft crystals differed more: KTaO₃'s permittivity was about 330 here and 2,500 there, and BaO's 109 and 75.", "A doped cell is one arrangement, and not an average over them. So the arrangement, and the cell's shape, can decide the sign of a change, and of a trend with the share.", "The learned potential slightly favours polar forms. Of the first 135 cells that were searched again from another seed, two ended lower, by 1 and 4 meV per formula unit. "], "doubts": ["Some of these results are doubtful; see the notes after them."], "static_permittivity_along_a_b_c": {"r²SCAN+rVV10": [12.5, 15.0, 16.8], "PBEsol": [11.9, 15.1, 16.8], "LDA": [11.7, 14.1, 15.6]}, "mean_static_permittivity": {"r²SCAN+rVV10": 14.8, "PBEsol": 14.6, "LDA": 13.8}, "principal_static_permittivities": {"r²SCAN+rVV10": [11.7, 14.8, 17.9], "PBEsol": [11.2, 14.9, 17.8], "LDA": [11.1, 13.9, 16.4]}, "optical_permittivity_along_a_b_c": {"PBEsol on the r²SCAN+rVV10 structure": [4.21, 4.56, 4.67], "PBEsol": [4.13, 4.43, 4.6], "LDA": [4.22, 4.53, 4.69]}, "along c (the most polarisable axis in PBEsol)": {"static_permittivity's_numerical_range": {"r²SCAN+rVV10": [16.4, 17.7], "PBEsol": [16.5, 17.3], "LDA": [15.3, 16.1]}, "permittivity_between_fields_of_±1_MV_per_cm": {"r²SCAN+rVV10": 16.7, "PBEsol": 16.8, "LDA": 15.6}, "polarisation_gained_in_each_field_uC_per_cm2": {"r²SCAN+rVV10": [1.39, 1.39], "PBEsol": [1.4, 1.4], "LDA": [1.29, 1.29]}, "energy_stored_in_each_field_J_per_cm3": {"r²SCAN+rVV10": [0.69, 0.69], "PBEsol": [0.7, 0.7], "LDA": [0.65, 0.65]}}, "soft_mode_along_a_b_c_per_cm": {"r²SCAN+rVV10": [137, 431, 229], "PBEsol": [103, 226, 226], "LDA": [576, 445, 235]}, "its_share_of_the_ions'_permittivity": {"r²SCAN+rVV10": [0.12, 0.18, 0.17], "PBEsol": [0.1, 0.12, 0.12], "LDA": [0.14, 0.16, 0.13]}, "the_cell's_lowest_and_highest_optical_vibration_per_cm": {"PBEsol": [43, 911]}, "gap_eV": {"r²SCAN+rVV10": 3.01, "PBEsol": 2.75, "LDA": 2.64, "HSE06": 4.22, "dielectric-dependent hybrid": 4.73}, "dielectric-dependent_hybrid's_share_of_exact_exchange": 0.223, "space_group": {"r²SCAN+rVV10": "P-1", "PBEsol": "P-1", "LDA": "P-1"}, "a_b_c_A": {"r²SCAN+rVV10": [3.913, 3.695, 10.85], "PBEsol": [4.002, 3.72, 10.785], "LDA": [3.924, 3.675, 10.724]}, "angles_deg": {"r²SCAN+rVV10": [84.5, 87.2, 92.8], "PBEsol": [85.8, 86.7, 92.0], "LDA": [85.6, 86.9, 92.1]}, "volume_per_formula_unit_A3": {"r²SCAN+rVV10": 38.93, "PBEsol": 39.93, "LDA": 38.45}, "mean_polar_shift_of_Ti_along_a_b_c_A": {"r²SCAN+rVV10": [0.0, 0.0, 0.0], "PBEsol": [0.0, 0.0, 0.0], "LDA": [0.0, 0.0, 0.0]}, "what_explains_them_in_r²SCAN+rVV10": {"by_element": {"Ti": {"mean_bond_A": 1.87, "shortest_bond_A": 1.726, "coordination": 4.5, "largest_shift_A": 0.52, "mean_PBEsol_born_charge_along_a_b_c_e": [4.44, 4.86, 5.01]}, "Sr": {"mean_bond_A": 2.474, "shortest_bond_A": 2.355, "coordination": 5.9, "largest_shift_A": 0.74, "mean_PBEsol_born_charge_along_a_b_c_e": [2.26, 2.91, 2.81]}, "O": {"largest_shift_A": 1.41, "mean_PBEsol_born_charge_along_a_b_c_e": [-2.23, -2.5, -2.55]}}, "framework's_bonds": {"ideal": 42, "lost": 0, "new": 2}, "cations_on_the_sites_beside_each_anion_vacancy": ["Ti Ti Ti", "Ti Ti Ti"], "valence_edge": {"over_the_mean_potential_at_the_oxygen_cores_eV": 122.19, "elements'_shares": {"O": 0.9, "Ti": 0.06}}, "conduction_edge": {"over_the_mean_potential_at_the_oxygen_cores_eV": 125.2, "elements'_shares": {"Ti": 0.97}}}, "changes": {"from": "anatase TiO₂, stress-free", "1000 over the mean static permittivity": {"r²SCAN+rVV10": 46.7, "PBEsol": 49.2, "LDA": 50.1, "methods_agree_on_the_sign": "yes"}, "the permittivity between fields of ±1 MV/cm along the most polarisable axis": {"r²SCAN+rVV10": -40.6, "PBEsol": -45.8, "LDA": -37.5, "methods_agree_on_the_sign": "yes"}, "the gap, in eV": {"r²SCAN+rVV10": 0.46, "PBEsol": 0.61, "LDA": 0.53, "HSE06": 0.53, "dielectric-dependent hybrid": 1.23, "methods_agree_on_the_sign": "yes"}}, "r²SCAN+rVV10_structure": {"cell_A": [[3.814, 3.593, 0.288], [4.008, -3.784, -0.085], [-0.251, -0.505, -10.835]], "fractional_positions": {"Ti": "0.0373 0.4911 0.4846; 0.5805 0.0437 0.4882; 0.1695 0.2063 0.2618; 0.3020 0.7855 0.7617; 0.7127 0.7589 0.2654; 0.4480 0.4645 0.9883", "Sr": "0.9295 0.8885 0.9957; 0.8205 0.3615 0.7543", "O": "0.9235 0.4652 0.2980; 0.1725 0.5688 0.6373; 0.1122 0.0249 0.8079; 0.4245 0.9342 0.3242; 0.2670 0.2951 0.1197; 0.3255 0.3158 0.4258; 0.4830 0.9549 0.6303; 0.9242 0.9843 0.2189; 0.8265 0.7848 0.4520; 0.1548 0.5588 0.8868; 0.5952 0.6912 0.8632; 0.8258 0.2657 0.5311; 0.5775 0.6812 0.1127; 0.6378 0.2251 0.9421"}}, "notes_on_the_results": {"doubts": ["From some starts the learned potential relaxed the anatase cell into another structure, which it put about 179 meV per formula unit lower, so that cell is probably only metastable.", "The anatase cell is partly rebuilt, since its framework has 2 bonds that the ideal phase lacks."]}, "run_times": ["a search with the learned potential PET-MAD (22 atoms): 291 s on 16 vCPUs (AMD EPYC).", "a search with the learned potential PET-MAD (22 atoms): 279 s on 32 vCPUs (AMD EPYC).", "PBEsol relaxation in VASP, 3 runs (22 atoms): 134 to 286 s each on 16 vCPUs (AMD EPYC, Intel Xeon).", "PBEsol forces on displaced atoms in VASP, 3 runs (22 atoms): 1,098 to 1,290 s each on 16 vCPUs (AMD EPYC, Intel Xeon).", "r²SCAN+rVV10 relaxation in VASP (22 atoms): 1,135 s on 16 vCPUs (AMD EPYC).", "PBEsol permittivity and Born charges by perturbation theory in VASP, 2 runs (22 atoms): 495 to 590 s each on 16 vCPUs (AMD EPYC).", "r²SCAN+rVV10 forces on displaced atoms in VASP, 3 runs (22 atoms): 602 to 1,587 s each on 16 vCPUs (AMD EPYC, Intel Xeon).", "r²SCAN+rVV10 relaxation under constant forces in VASP (22 atoms): 688 s on 16 vCPUs (Intel Xeon).", "r²SCAN+rVV10 levels on a fine mesh in VASP (22 atoms): 516 s on 16 vCPUs (AMD EPYC).", "PBEsol relaxation under constant forces in VASP (22 atoms): 204 s on 16 vCPUs (AMD EPYC).", "PBEsol levels on a fine mesh in VASP, 2 runs (22 atoms): 268 to 275 s each on 16 vCPUs (AMD EPYC, Intel Xeon).", "LDA relaxation in VASP (22 atoms): 277 s on 16 vCPUs (AMD EPYC).", "LDA forces on displaced atoms in VASP, 2 runs (22 atoms): 388 to 798 s each on 16 vCPUs (AMD EPYC).", "LDA permittivity and Born charges by perturbation theory in VASP (22 atoms): 657 s on 16 vCPUs (AMD EPYC).", "LDA relaxation under constant forces in VASP (22 atoms): 150 s on 16 vCPUs (AMD EPYC).", "LDA levels on a fine mesh in VASP (22 atoms): 220 s on 16 vCPUs (AMD EPYC).", "HSE06 single point in VASP (22 atoms): 572 s on 32 vCPUs (AMD EPYC).", "dielectric-dependent hybrid single point in VASP (22 atoms): 551 s on 32 vCPUs (AMD EPYC).", "a relaxation with the learned potential PET-MAD (22 atoms): 37 s on 8 vCPUs (Intel Xeon)."]}